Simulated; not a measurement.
{"title": "A matched pair for the selective deposition of Mo: MoCl₅, with SiMe₃(NMe₂) as the inhibitor, on hydroxylated Si and on SiO₂", "precursor": "MoCl₅ [molybdenum pentachloride]", "inhibitor": "SiMe₃(NMe₂) [(dimethylamino)trimethylsilane]", "co-reactant": "H₂ [hydrogen]", "series": ["Selective deposition: MoCl₅ [molybdenum pentachloride], after SiMe₃(NMe₂) [(dimethylamino)trimethylsilane], on two surfaces. The first is each member in turn, and the second is amorphous SiO₂ with 4.1 OH per nm²"], "method": "Plane-wave PAW DFT, on periodic slabs. Learned potentials quenched any glass and proposed the poses and paths, and r²SCAN+rVV10 refined the lowest, so it gives the structures, bond lengths and charges. The other functionals' energies are single points on those structures, with hybrids only where the slab has a gap. A lower pose or path may exist, and only a few sorts of first reaction were searched. On a layer those were up to three sorts at what is left of the surface, and one attack on the inhibitor.", "known_errors": "Such calculations failed our test of whether they predict a measured selectivity. A kinetic rule, which we fixed beforehand, turned their energies into a call of growth on one surface, on the other, or with no selectivity. It was right for 22 of 50 published cases (44%), where always saying “no selectivity” is right for 25. Of the 25 selective cases it got 6 and had 3 backwards, and it called 9 of the other 25 selective. Where all the functionals agreed it was right for 19 of 38. On 24 further cases it got 11, as does that same guess. This tests the slabs, the energies and that rule together, and says nothing of any one energy's accuracy. The simpler comparisons of rates that are given here weren't tested themselves, and neither they nor the methods' agreement should be read as a forecast of whether or where a film grows. Each surface is one small, ideal patch, which is taken to stay as it is. A rate is that of the most reactive site that was found, however scarce, so a face with few such sites can seem as reactive as one with many. Steps, grain boundaries, dirt, later reactions, the precursor's decomposition in the gas and the growth of nuclei are left out, so a ratio of first steps' rates isn't a film's selectivity. This method's transition states missed our check against measurements: r²SCAN+rVV10 put 18 of 19, mostly of small molecules on silicon and metals, lower against the gas than experiments do, and was off by 0.38 eV on average (76% of their mean size, or 3.7 decades in a rate at 250 °C), and rev-vdW-DF2 by 0.30 eV (59%). A second check judged r²SCAN+rVV10's mean errors by pass marks that we fixed beforehand. Its measurements are mostly of small molecules, and its desorptions mostly of weakly bound ones, near 200 K. The 55 free-energy barriers to desorption from metals were 22% off, mostly too high, which passes, but is no better than guessing one value for all (rev-vdW-DF2 was 30% off, mostly too low, and misses). Without Au and Ag r²SCAN+rVV10's error is 32%, which would miss. The 31 on bare oxides and graphite were 18% off, which passes (rev-vdW-DF2 was 29% off, and misses). The 20 prefactors of desorption were 1.5 decades off, mostly too high, which only just passes, but is no better than guessing one value for all. The 16 free-energy barriers to a first reaction on metals were 26% off, mostly too low, which misses (rev-vdW-DF2 was 26% off, mostly too low, and misses). The 14 free-energy barriers to a layer's decomposition on metals were 51% off, mostly too high, which misses, and is no better than guessing one value for all (rev-vdW-DF2 was 50% off, and misses). The worst was four times too high, in a perfect layer that left its fragments no free site, and 3 more layers gave no value. The 10 chances that a precursor reacts at a collision were 4.2 decades off, too high in 8, which misses, and is no better than guessing one value for all (rev-vdW-DF2 was 4.0 decades off, too high in 8, and misses). About half of those references are our estimates from the dose that saturates a face, whereas the calculation is for its best site. The 12 chances that H₂ or CH₄ reacts at a collision with a metal were 1.6 decades off, too high in 12, which passes (rev-vdW-DF2 was 1.0 decades off, too high in 10, and passes). The 43 full layers' densities were 27% off, which misses. On metals the outcome was right for 42 of 43 molecules that react on heating, and 18 of 27 that leave whole, which misses. Another 5 of its slowest cases hadn't ended. No rate was checked for a precursor of Mo, Ru or Hf, on a native oxide, or for any precursor on a layer. The SiO₂ slab isn't in its lowest form. The values here count from the slab as it was prepared, unless they say otherwise.", "definitions": "Energies are electronic ones, in eV, with no zero-point term. A binding energy, a top and a reaction energy count from the surface and the molecule apart, and are negative where they lie lower. A reaction's top is its highest saddle, or what stands in for one, and its products may lie higher still. Its barrier is that top above the whole molecule's bound state, as it's given. No barrier was searched between that state and the gas or a path's start, so the desorption barrier is taken as the binding's size. A reaction's values are those of the site where its path was followed, and its product may lie lower at another. A table of the fastest reaction's rates takes each method's own fastest at each temperature. But on a layer each reaction's way in from the gas was followed too, and gives the top where it's the harder step. A layer's loss counts from the intact layer, with any co-reactant apart. It's that of one of the better-held molecules, so a weaker one may go sooner, and the last ones later. A method that has no value for it is given r²SCAN+rVV10's in the fates. Those and the uptakes are a freshly dosed layer's, before any co-reactant. A star marks what is bound to the surface, and ·H a molecule or ligand that has taken up a hydrogen.", "rates": {"about": "Rates are by transition-state theory, from each named method's energies on r²SCAN+rVV10's structures, with a value for each temperature. The spread is the range of the methods' logarithms. rev-vdW-DF2 and optB88-vdW are close kin, so their agreement shows little. Gases are ideal, with their translation, rigid rotation, symmetry number and spin. Calculated vibrations are r²SCAN+rVV10's harmonic ones, of the whole molecule and of the surface's light atoms that it engages. A small imaginary one counts as real, and any under 50 cm⁻¹ is raised to that. Vibrations from the clean face are r²SCAN+rVV10's harmonic ones for the same sort of state without the inhibitor, so they leave out any entropy that crowding takes. Estimated vibrations come from a rule of ours, which turns a gas's rigid motions into soft vibrations and is fitted to calculated ones, so their prefactors are only typical ones. On 919 calculated states, most of them outside that fit, it misses the free energy's thermal part by 12% on average (about 13-fold in a rate at 280 °C), and by far more with bulky ligands, so it's shifted to match a like calculated state where there is one. Every site is taken to cover 0.2 nm², to match the calculated one, to ignore its neighbours and to trap each molecule that strikes it while it's empty. Desorption follows from that by detailed balance. “At once” marks a constant over kT/h, about 10¹³ s⁻¹, where this theory fails and no spread is given. A reaction's rate is how fast an unreacted site is converted for good, if that were its only reaction. A product can fall back until its by-product leaves, or until a further step uses it up, which is assumed to take a second. Only the time that a site spends unreacted is counted, so a rate can exceed that step's. A layer's group that leaves as a molecule counts as lost only once it's in the gas. The rate includes the wait for a molecule, so it can't exceed the collisions, and methods that all reach that limit may still differ on the barrier. Tunnelling, other conformers and a weakly bound molecule's free gliding are left out, so the spread isn't the whole error. These are single steps on an ideal face, and not rates of growth.", "celsius": [250, 400, 550], "pressures_Pa": {"precursor": 10, "inhibitor": 100, "co-reactant": 100}}, "surfaces": {"hydroxylated Si": {"is": "Si(100)-(2×1), with one OH and one H on each dimer, and every OH on the same side of the row", "slab's_band_edges_from_the_vacuum_eV": {"r²SCAN+rVV10": {"highest_filled": -4.92, "lowest_empty": -3.38}, "HSE06-D3(BJ)": {"highest_filled": -5.22, "lowest_empty": -3.23}}}, "SiO₂": {"is": "amorphous SiO₂ with 4.1 OH per nm²", "note": "This is one patch of 1.5 nm² of one glass, whose sites differ from each other and from other patches'. It has strained small rings, and hollows about 5 Å deep.", "slab's_band_edges_from_the_vacuum_eV": {"r²SCAN+rVV10": {"highest_filled": -8.15, "lowest_empty": -1.93}, "HSE06-D3(BJ)": {"highest_filled": -9.09, "lowest_empty": -1.75}}}}, "precursor_on_the_clean_surfaces": {"hydroxylated Si": {"cell": "1.18 nm², 84 atoms before the gas, 2×2 k-points and 540 eV", "doubts": ["Some of these results are doubtful; see the notes after them."], "whole_molecule": {"held_by": "1 bond between its Mo and the face's O and 3 hydrogen bonds between its Cl and the face's H", "shortest_distances_Å": {"its Mo to the face's O": 1.83, "its Cl to the face's H": 1.81}, "its_most_stretched_bond": "Mo–Cl, by 14%", "binding_energy_eV": {"r²SCAN+rVV10": -1.67, "rev-vdW-DF2": -1.55, "optB88-vdW": -1.71, "HSE06-D3(BJ)": -1.8, "spread": "0.25 eV (15%)"}, "vibrations": "calculated", "desorption": {"log10_prefactor_per_second_at_400_C": 19.0, "log10_rate_constant_per_second": {"r²SCAN+rVV10": [3.4, 6.9, 9.1], "rev-vdW-DF2": [4.5, 7.8, 9.8], "optB88-vdW": [3.0, 6.6, 8.8], "HSE06-D3(BJ)": [2.1, 5.9, 8.3], "spread": [2.4, 1.9, 1.5]}}}, "fastest_reaction_by_r²SCAN+rVV10_at_400_C": {"equation": "O–H* + MoCl₅ → O–MoCl₄* + HCl", "sort": "exchange of its Cl with the face's O–H", "lengths_at_its_top_Å": {"O–H, parting": 4.87, "H–Cl, forming": 1.29, "Mo–O, forming": 2.99}, "reaction_energy_with_the_by_product_in_the_gas_eV": {"r²SCAN+rVV10": -0.75, "rev-vdW-DF2": -0.68, "optB88-vdW": -0.82}, "desorption_barrier_of_the_by_product_eV": {"r²SCAN+rVV10": 0.33, "rev-vdW-DF2": 0.29, "optB88-vdW": 0.35, "HSE06-D3(BJ)": 0.33, "spread": "0.06 eV (18%)"}, "vibrations": "calculated", "log10_prefactor_per_second_at_400_C": 14.8}, "other_reactions": [{"equation": "Si–H* + MoCl₅ → Si–Cl* + MoHCl₄", "r²SCAN+rVV10": {"reaction_energy_with_the_by_product_in_the_gas_eV": -0.19}, "notes_on_the_results": {"doubts": ["A path with a saddle 0.43 eV lower was passed over, for its poorer product or its other stages."]}}, {"equation": "Si–H* + MoCl₅ → Si–MoCl₄* + HCl", "doubts": ["Some of these results are doubtful; see the notes after them."], "r²SCAN+rVV10": {"reaction_energy_with_the_by_product_in_the_gas_eV": -0.51}, "notes_on_the_results": {"doubts": ["Another proposed path, which might be lower, came to nothing in DFT."]}}], "notes_on_the_results": {"doubts": ["One of the face's protons moved to, or well towards, another atom under the bound molecule. The binding includes that, and no barrier to it was searched for.", "The search for poses also met a reacted state at about -1.9 eV in r²SCAN+rVV10, below the bound molecule and every product on the surface that is given. No path to it is given, so the molecule may be held more firmly than these values and rates suggest.", "D3's coefficients for Mo switch near these structures, by a step of about 0.08 eV for each such atom, so HSE06-D3(BJ)'s values are less sure."]}}, "SiO₂": {"cell": "1.45 nm², 101 atoms before the gas, 1×1 k-points and 540 eV", "whole_molecule": {"held_by": "1 bond between its Mo and the face's O and 1 hydrogen bond between its Cl and the face's H", "shortest_distances_Å": {"its Mo to the face's O": 2.28, "its Cl to the face's H": 2.11}, "bader_charge_of_the_bound_molecule_e": -0.04, "binding_energy_eV": {"r²SCAN+rVV10": -1.08, "rev-vdW-DF2": -0.9, "optB88-vdW": -1.18, "HSE06-D3(BJ)": -1.15, "spread": "0.28 eV (26%)"}, "vibrations": "calculated", "desorption": {"log10_prefactor_per_second_at_400_C": 17.6, "log10_rate_constant_per_second": {"r²SCAN+rVV10": [8.3, 10.4, 11.7], "rev-vdW-DF2": [10.0, 11.7, 12.8], "optB88-vdW": [7.4, 9.7, 11.1], "HSE06-D3(BJ)": [7.6, 9.9, 11.3], "spread": [2.6, 2.0, 1.7]}}}, "fastest_reaction_by_r²SCAN+rVV10_at_400_C": {"equation": "O–H* + MoCl₅ → O–MoCl₄* + HCl", "doubts": ["Some of these results are doubtful; see the notes after them."], "sort": "exchange of its Cl with the face's O–H", "lengths_at_its_top_Å": {"O–H, parting": 1.83, "H–Cl, forming": 1.31, "Mo–O, forming": 1.96}, "reaction_energy_with_the_by_product_in_the_gas_eV": {"r²SCAN+rVV10": -0.2, "rev-vdW-DF2": -0.15, "optB88-vdW": -0.4, "HSE06-D3(BJ)": -0.35, "spread": "0.25 eV (125%)"}, "the_same_with_the_product_settled_to_a_lower_form_which_the_rates_do_not_use_eV": {"r²SCAN+rVV10": -0.67, "rev-vdW-DF2": -0.5, "optB88-vdW": -0.65, "HSE06-D3(BJ)": -0.72, "spread": "0.22 eV (33%)"}, "desorption_barrier_of_the_by_product_eV": {"r²SCAN+rVV10": 0.34, "rev-vdW-DF2": 0.31, "optB88-vdW": 0.4, "HSE06-D3(BJ)": 0.37, "spread": "0.09 eV (26%)"}, "vibrations": "calculated", "log10_prefactor_per_second_at_400_C": 13.3, "notes_on_the_results": {"doubts": ["Another proposed path, which might be lower, came to nothing in DFT."]}}, "other_reactions": [{"equation": "MoCl₅ → MoCl₄* + Cl*", "no_result": "DFT followed it, but its top, its product or its rate was unsound, so its values are left out. As calculated it wasn't clearly faster than those that are given, though it might be."}]}}, "inhibitor_on_the_clean_surfaces": {"hydroxylated Si": {"cell": "1.18 nm², 84 atoms before the gas, 2×2 k-points and 540 eV", "whole_molecule": {"held_by": "1 hydrogen bond between its N and the face's H", "shortest_distances_Å": {"its N to the face's H": 1.6}, "binding_energy_eV": {"r²SCAN+rVV10": -0.82, "rev-vdW-DF2": -0.81, "optB88-vdW": -0.96, "HSE06-D3(BJ)": -0.84}, "vibrations": "calculated", "desorption": {"log10_prefactor_per_second_at_400_C": 17.7, "log10_rate_constant_per_second": {"r²SCAN+rVV10": [10.9, 12.5, "at once"], "rev-vdW-DF2": [10.9, 12.5, "at once"], "optB88-vdW": [9.5, 11.4, 12.5], "HSE06-D3(BJ)": [10.6, 12.2, 13.2], "ωB97M-V": [11.2, 12.7, "at once"], "spread": [1.7, 1.3, null]}}}, "fastest_reaction_by_r²SCAN+rVV10_at_400_C": {"equation": "O–H* + SiMe₃(NMe₂) → O–SiMe₃* + HNMe₂", "sort": "exchange of its NMe₂ with the face's O–H", "lengths_at_its_top_Å": {"O–H, parting": 1.76, "H–N, forming": 1.03, "Si–O, forming": 2.25}, "reaction_energy_with_the_by_product_in_the_gas_eV": {"r²SCAN+rVV10": -0.95, "rev-vdW-DF2": -0.91, "optB88-vdW": -1.02, "HSE06-D3(BJ)": -1.03, "ωB97M-V": -0.99, "spread": "0.12 eV (13%)"}, "desorption_barrier_of_the_by_product_eV": {"r²SCAN+rVV10": 0.32, "rev-vdW-DF2": 0.31, "optB88-vdW": 0.42, "HSE06-D3(BJ)": 0.34, "ωB97M-V": 0.34, "spread": "0.11 eV (34%)"}, "vibrations": "calculated", "log10_prefactor_per_second_at_400_C": 11.4}, "other_reactions": [{"equation": "Si–H* + SiMe₃(NMe₂) → Si–SiMe₃* + HNMe₂", "r²SCAN+rVV10": {"reaction_energy_with_the_by_product_in_the_gas_eV": 0.09}}]}, "SiO₂": {"cell": "1.45 nm², 101 atoms before the gas, 1×1 k-points and 540 eV", "whole_molecule": {"held_by": "1 hydrogen bond between its N and the face's H", "shortest_distances_Å": {"its N to the face's H": 1.61}, "its_most_stretched_bond": "Si–N, by 3%", "bader_charge_of_the_bound_molecule_e": 0.12, "binding_energy_eV": {"r²SCAN+rVV10": -1.08, "rev-vdW-DF2": -1.06, "optB88-vdW": -1.3, "HSE06-D3(BJ)": -1.18, "ωB97M-V": -1.06, "spread": "0.24 eV (22%)"}, "vibrations": "calculated", "desorption": {"log10_prefactor_per_second_at_400_C": 18.2, "log10_rate_constant_per_second": {"r²SCAN+rVV10": [8.8, 10.9, 12.2], "rev-vdW-DF2": [9.0, 11.1, 12.4], "optB88-vdW": [6.7, 9.3, 10.9], "HSE06-D3(BJ)": [7.9, 10.2, 11.7], "ωB97M-V": [9.1, 11.1, 12.4], "spread": [2.4, 1.8, 1.5]}}}, "fastest_reaction_by_r²SCAN+rVV10_at_400_C": {"equation": "O–H* + SiMe₃(NMe₂) → O–SiMe₃* + HNMe₂", "doubts": ["Some of these results are doubtful; see the notes after them."], "sort": "exchange of its NMe₂ with the face's O–H", "lengths_at_its_top_Å": {"O–H, parting": 2.16, "H–N, forming": 1.02, "Si–O, forming": 1.93}, "reaction_energy_with_the_by_product_in_the_gas_eV": {"r²SCAN+rVV10": -0.99, "rev-vdW-DF2": -0.92, "optB88-vdW": -1.02, "HSE06-D3(BJ)": -1.01, "ωB97M-V": -1.0, "spread": "0.10 eV (10%)"}, "desorption_barrier_of_the_by_product_eV": {"r²SCAN+rVV10": 0.51, "rev-vdW-DF2": 0.47, "optB88-vdW": 0.66, "HSE06-D3(BJ)": 0.54, "ωB97M-V": 0.54, "spread": "0.19 eV (37%)"}, "vibrations": "calculated", "log10_prefactor_per_second_at_400_C": 12.1, "notes_on_the_results": {"doubts": ["An approximate top stands in for its transition state, so its rate is rough.", "Its top is a saddle that a separate search of ours found, and wasn't converged again here."]}}}}, "inhibitor_layers": {"hydroxylated Si": {"form": "a layer of SiC₃H₉ from SiMe₃(NMe₂), held by Si–O bonds, in place of some of the face's H (SiMe₃(NMe₂) + H* → SiC₃H₉* + C₂H₇N)", "molecules_in_the_cell": 4, "molecules_per_nm2": 3.4, "height_Å": 3.6, "bonds_to_the_face": {"Si–O": {"for_each_molecule": 1.0, "mean_Å": 1.66}}, "widest_opening_from_above_Å": 1.7, "widest_opening_with_one_missing_Å": 4.4, "energy_of_adding_the_first_eV": {"r²SCAN+rVV10": -0.95, "rev-vdW-DF2": -0.91, "optB88-vdW": -1.02, "HSE06-D3(BJ)": -1.03, "ωB97M-V": -0.99, "spread": "0.12 eV (13%)"}}, "SiO₂": {"form": "a layer of SiC₃H₉ from SiMe₃(NMe₂), held by Si–O bonds, in place of some of the face's H (SiMe₃(NMe₂) + H* → SiC₃H₉* + C₂H₇N)", "molecules_in_the_cell": 4, "molecules_per_nm2": 2.8, "height_Å": 3.1, "bonds_to_the_face": {"Si–O": {"for_each_molecule": 1.0, "mean_Å": 1.67}}, "share_of_the_face_hidden_from_above": 0.79, "widest_opening_from_above_Å": 3.2, "widest_opening_with_one_missing_Å": 5.1, "face's_protons_left_in_the_cell": {"O–H": 2}, "energy_of_adding_the_first_eV": {"r²SCAN+rVV10": -1.06, "rev-vdW-DF2": -0.97, "optB88-vdW": -1.11, "HSE06-D3(BJ)": -1.12, "ωB97M-V": -1.06, "spread": "0.15 eV (14%)"}, "loss_by_heat": {"equation": "C₃H₉OSi* + H* → C₃H₁₀OSi", "doubts": ["Some of these results are doubtful; see the notes after them."], "reaction_energy_with_the_by_product_in_the_gas_eV": {"r²SCAN+rVV10": 2.16, "rev-vdW-DF2": 1.95, "optB88-vdW": 2.21, "HSE06-D3(BJ)": 2.31, "ωB97M-V": 2.17, "spread": "0.36 eV (17%)"}, "vibrations": "calculated and estimated", "log10_rate_per_molecule_per_second": {"r²SCAN+rVV10": [-1.4, 2.0, 4.1], "rev-vdW-DF2": [-0.4, 2.7, 4.7], "optB88-vdW": [-1.5, 2.2, 4.3], "HSE06-D3(BJ)": [-2.5, 1.3, 3.5], "ωB97M-V": [-1.7, 1.8, 3.9], "spread": [2.1, 1.4, 1.2]}, "notes_on_the_results": {"doubts": ["Its top has no imaginary vibration among the atoms that were moved, so it's very flat, or needs more of the face to move.", "A path with a saddle 0.28 eV lower was passed over, for its poorer product or its other stages.", "The step C₃H₉OSi* + H* → C₃H₁₀OSi uses up a cell's 2 remaining acidic H, so by itself it can take at most 2 of its 4 molecules, and only thins the layer.", "The layer is crowded, in that its weakest molecule gains 0.4 eV less than a lone one in r²SCAN+rVV10. Any one molecule's loss can relieve that, so a fast loss may only thin the layer."]}}, "loss_by_H₂": {"equation": "C₃H₉Si* + H₂ → C₃H₁₀Si + H*", "doubts": ["Some of these results are doubtful; see the notes after them."], "reaction_energy_with_the_by_product_in_the_gas_eV": {"rev-vdW-DF2": 1.13, "optB88-vdW": 1.4, "HSE06-D3(BJ)": 1.21, "ωB97M-V": 1.29}, "vibrations": "calculated", "log10_rate_per_molecule_per_second": {"rev-vdW-DF2": [-19.4, -14.2, -10.9], "optB88-vdW": [-20.0, -14.7, -11.3], "HSE06-D3(BJ)": [-14.7, -11.3], "ωB97M-V": [-21.4, -15.8, -12.2]}, "notes_on_the_results": {"doubts": ["The layer is crowded, in that its weakest molecule gains 0.4 eV less than a lone one in r²SCAN+rVV10. Any one molecule's loss can relieve that, so a fast loss may only thin the layer."]}}}}, "precursor_on_a_full_layer": {"SiO₂": {"note": "These take the layer as given, though r²SCAN+rVV10 doesn't show it to stay at 400 or 550 °C.", "cell": "1.45 nm², with 149 atoms in the slab and its layer, 1×1 k-points and a cutoff of 540 eV", "not_searched": ["The clean face's reaction MoCl₅ → MoCl₄* + Cl* wasn't searched here."], "whole_molecule": {"held_by": "no bond or hydrogen bond, going by distances", "shortest_distances_Å": {"its Cl to an inhibitor's H": 2.87}, "height_of_its_Mo_above_the_undisturbed_layer's_highest_heavy_atom_Å": 1.3, "bader_charge_of_the_bound_molecule_e": -0.01, "binding_energy_eV": {"r²SCAN+rVV10": -0.56, "rev-vdW-DF2": -0.51, "optB88-vdW": -0.76, "HSE06-D3(BJ)": -0.73, "spread": "0.25 eV (45%)"}, "vibrations": "estimated", "desorption": {"log10_rate_constant_per_second": {"r²SCAN+rVV10": [12.5, "at once", "at once"], "rev-vdW-DF2": [13.0, "at once", "at once"], "optB88-vdW": [10.6, 12.0, 12.8], "HSE06-D3(BJ)": [10.9, 12.2, 12.9], "spread": [2.4, null, null]}}}, "fastest_reaction_by_r²SCAN+rVV10_at_400_C": {"equation": "O–[C₃H₉Si]* + MoCl₅ → O–MoCl₄* + [C₃H₉Si]Cl, where the inhibitor's group is in square brackets", "sort": "an attack across the Si–O bond that anchors the inhibitor", "lengths_at_its_top_Å": {"Si–O, parting": 2.84, "Si–Cl, forming": 3.61, "Mo–O, forming": 1.97}, "reaction_energy_with_the_by_product_in_the_gas_eV": {"r²SCAN+rVV10": 0.11, "rev-vdW-DF2": 0.23, "optB88-vdW": 0.24, "HSE06-D3(BJ)": 0.0, "spread": "0.24 eV (218%)"}, "desorption_barrier_of_the_by_product_eV": {"r²SCAN+rVV10": 0.28, "rev-vdW-DF2": 0.19, "optB88-vdW": 0.57, "HSE06-D3(BJ)": 0.31, "spread": "0.38 eV (136%)"}, "vibrations": "estimated", "log10_prefactor_per_second_at_400_C": 12.2}, "other_reactions": [{"equation": "O–H* + MoCl₅ → O–MoCl₄* + HCl", "doubts": ["Some of these results are doubtful; see the notes after them."], "r²SCAN+rVV10": {"reaction_energy_with_the_by_product_in_the_gas_eV": 0.57}, "notes_on_the_results": {"doubts": ["Its saddle wasn't followed down to the reactants and the products."]}}]}}, "precursor_on_a_layer_with_one_molecule_missing": {"hydroxylated Si": {"cell": "1.18 nm², with 120 atoms in the slab and its layer, 2×2 k-points and a cutoff of 540 eV", "not_searched": ["The clean face's reaction Si–H* + MoCl₅ → Si–MoCl₄* + HCl wasn't searched here."], "whole_molecule": {"held_by": "hydrogen bonding of its Cl to the face's H", "shortest_distances_Å": {"its Cl to the face's H": 2.1}, "height_of_its_Mo_above_the_undisturbed_layer's_highest_heavy_atom_Å": 0.5, "binding_energy_eV": {"r²SCAN+rVV10": -1.16, "rev-vdW-DF2": -1.04, "optB88-vdW": -1.33, "HSE06-D3(BJ)": -1.15, "spread": "0.29 eV (25%)"}, "vibrations": "estimated", "desorption": {"log10_prefactor_per_second_at_400_C": 16.4, "log10_rate_constant_per_second": {"r²SCAN+rVV10": [6.6, 8.8, 10.1], "rev-vdW-DF2": [7.7, 9.6, 10.9], "optB88-vdW": [4.9, 7.5, 9.1], "HSE06-D3(BJ)": [6.7, 8.9, 10.2], "spread": [2.8, 2.1, 1.8]}}}, "fastest_reaction_by_r²SCAN+rVV10_at_400_C": {"equation": "Si–H* + MoCl₅ → Si–Cl* + MoHCl₄", "doubts": ["Some of these results are doubtful; see the notes after them."], "sort": "a swap of its Cl for the hydrogen of the face's Si–H", "lengths_at_its_top_Å": {"Si–H, parting": 1.53, "Si–Cl, forming": 3.5, "Mo–H, forming": 2.12}, "reaction_energy_with_the_by_product_in_the_gas_eV": {"r²SCAN+rVV10": -0.21, "rev-vdW-DF2": -0.17, "optB88-vdW": -0.19, "HSE06-D3(BJ)": -0.4, "spread": "0.23 eV (110%)"}, "desorption_barrier_of_the_by_product_eV": {"r²SCAN+rVV10": 0.59, "rev-vdW-DF2": 0.51, "optB88-vdW": 0.75, "HSE06-D3(BJ)": 0.69, "spread": "0.24 eV (41%)"}, "vibrations": "estimated", "log10_prefactor_per_second_at_400_C": 12.3, "notes_on_the_results": {"doubts": ["Its saddle is so flat that the precursor's and the reacting atoms' vibrations show no unstable mode, so it may be only a shoulder."]}}, "other_reactions": [{"equation": "O–H* + MoCl₅ → O–MoCl₄* + HCl", "r²SCAN+rVV10": {"reaction_energy_with_the_by_product_in_the_gas_eV": -0.63}}, {"equation": "O–[C₃H₉Si]* + MoCl₅ → O–MoCl₄* + [C₃H₉Si]Cl, where the inhibitor's group is in square brackets", "doubts": ["Some of these results are doubtful; see the notes after them."], "r²SCAN+rVV10": {"reaction_energy_with_the_by_product_in_the_gas_eV": -0.69}, "notes_on_the_results": {"doubts": ["Its saddle wasn't followed down to the reactants and the products."]}}]}, "SiO₂": {"note": "These take the layer as given, though r²SCAN+rVV10 doesn't show it to stay at 400 or 550 °C.", "cell": "1.45 nm², with 137 atoms in the slab and its layer, 1×1 k-points and a cutoff of 540 eV", "not_searched": ["The clean face's reaction MoCl₅ → MoCl₄* + Cl* wasn't searched here."], "whole_molecule": {"held_by": "no bond or hydrogen bond, going by distances", "shortest_distances_Å": {"its Cl to the face's Si": 3.53}, "height_of_its_Mo_above_the_undisturbed_layer's_highest_heavy_atom_Å": 0.4, "bader_charge_of_the_bound_molecule_e": 0.0, "binding_energy_eV": {"r²SCAN+rVV10": -0.66, "rev-vdW-DF2": -0.58, "optB88-vdW": -0.86, "HSE06-D3(BJ)": -0.81, "spread": "0.28 eV (42%)"}, "vibrations": "estimated", "desorption": {"log10_prefactor_per_second_at_400_C": 16.5, "log10_rate_constant_per_second": {"r²SCAN+rVV10": [11.6, 12.7, "at once"], "rev-vdW-DF2": [12.4, "at once", "at once"], "optB88-vdW": [9.6, 11.2, 12.2], "HSE06-D3(BJ)": [10.1, 11.6, 12.5], "spread": [2.8, null, null]}}}, "fastest_reaction_by_r²SCAN+rVV10_at_400_C": {"equation": "O–H* + MoCl₅ → O–MoCl₄* + HCl", "sort": "exchange of its Cl with the face's O–H", "lengths_at_its_top_Å": {"O–H, parting": 1.31, "H–Cl, forming": 1.47, "Mo–O, forming": 1.99}, "reaction_energy_with_the_by_product_in_the_gas_eV": {"r²SCAN+rVV10": 0.12, "rev-vdW-DF2": 0.32, "optB88-vdW": 0.11, "HSE06-D3(BJ)": 0.03, "spread": "0.29 eV (242%)"}, "vibrations": "calculated and from the clean face and estimated", "log10_prefactor_per_second_at_400_C": 12.1, "notes_on_the_results": {"doubts": ["In DFT its products didn't keep the equation's bonds while they lay together on the surface, so only their energy apart is given."]}}, "other_reactions": [{"equation": "O–[C₃H₉Si]* + MoCl₅ → O–MoCl₄* + [C₃H₉Si]Cl, where the inhibitor's group is in square brackets", "doubts": ["Some of these results are doubtful; see the notes after them."], "r²SCAN+rVV10": {"reaction_energy_with_the_by_product_in_the_gas_eV": -0.05}, "notes_on_the_results": {"doubts": ["Its saddle wasn't followed down to the reactants and the products."]}}]}}, "comparison": {"about": "These are calculated steps on ideal slabs, and no forecast of whether or where a film grows, even where the methods agree. A rule that we built on such steps called 22 of 50 published cases of selective deposition rightly (44%), where always saying “no selectivity” gets 25. What follows comes from the same states as the rates above. The precursor's uptake is how often an empty site gains it for at least a second. Where the bound molecule stays that long, every collision is assumed to count, less any that a calculated saddle before that state turns back. Otherwise it's the collisions times the chance of its likeliest reaction that leaves its central atom there. It has a range where a product can fall back or carry that atom off, or where the whole molecule, if it ignored its neighbours, would fill most sites but leaves within a second, as the further step that uses that state up takes a second or no time. Where r²SCAN+rVV10 has a by-product leave within that second, its calculated exit is the further step, and gives no range. By our own criterion the inhibitor stays where a lone molecule takes the layer's form within 100 s at 100 Pa, and then can't return to the gas within a second. A form that loses an H to a metal, or an acidic one to a bare metallic nitride's N or a metal's adsorbed O (whose hop to the metal is assumed), stays instead unless it's over 0.2 eV uphill in free energy, with that H adsorbed or gone as H₂ at 0.1 Pa, and always where we lack the H's energy. The layer is then taken to be complete, unless heat removes one of its molecules, or takes one over the top of a scission on a metal (other than a β hydrogen's), within a second, which may only thin it, and the precursor then has no rate. Nor has it where a form that wouldn't last crosses such a top, or loses one of two fragments other than H, sooner than it returns to the gas. Otherwise, where no form stays the surface is taken to be clean, though a few molecules may still break there, and where only another form does, whose layer wasn't calculated, the precursor has no rate. A layer is full by our own cut-off on what a further molecule gains, and a missing molecule's site is as it was before the inhibitor came. Further bonds, cross-links and reactions of a molecule's leftover ligands are left out, and only a few sorts of loss were searched. A form that has given off a by-product is assumed not to return, though on a hydroxylated oxide it might, by taking a neighbouring OH's proton.", "the_inhibitor's_fate": {"hydroxylated Si": {"note": "These leave out its decomposition, which has no calculated rate.", "r²SCAN+rVV10": ["stays", "stays", "stays"], "rev-vdW-DF2": ["stays", "stays", "stays"], "optB88-vdW": ["stays", "stays", "stays"], "HSE06-D3(BJ)": ["stays", "stays", "stays"], "ωB97M-V": ["stays", "stays", "stays"]}, "SiO₂": {"r²SCAN+rVV10": ["stays", "is thinned by heat", "is thinned by heat"], "rev-vdW-DF2": ["stays", "is thinned by heat", "is thinned by heat"], "optB88-vdW": ["stays", "is thinned by heat", "is thinned by heat"], "HSE06-D3(BJ)": ["stays", "is thinned by heat", "is thinned by heat"], "ωB97M-V": ["stays", "is thinned by heat", "is thinned by heat"]}}, "log10_of_the_precursor's_uptake_on_hydroxylated Si_over_that_on_SiO₂": {"without the inhibitor": {"r²SCAN+rVV10": [1.0, 1.8, 2.1], "rev-vdW-DF2": [2.0, 2.5, 2.7], "optB88-vdW": [0.0, 0.4, 1.0], "HSE06-D3(BJ)": [0.3, 1.1, 1.6], "spread": [2.0, 2.1, 1.7]}}, "at_400_C": {"the inhibitor": "By r²SCAN+rVV10, on hydroxylated Si the inhibitor stays, and on SiO₂ it is thinned by heat. On hydroxylated Si no rate is given for the layer's loss by heat or H₂. On SiO₂ the inhibitor's own barrier is rough, as its top is no saddle. On SiO₂ heat removes a better-held molecule of the layer in very roughly 10^-2 s (C₃H₉OSi* + H* → C₃H₁₀OSi, +2.2 eV), but that uses up the acidic H, and so only thins it. What that leaves can differ from the calculated gap.", "without the inhibitor": "By r²SCAN+rVV10, on hydroxylated Si the precursor is taken up by reacting (O–H* + MoCl₅ → O–MoCl₄* + HCl), at about 10^4 s⁻¹. On hydroxylated Si the precursor also reacts and leaves again (Si–H* + MoCl₅ → Si–Cl* + MoHCl₄), at about 10^3 s⁻¹, which doesn't deposit its central atom but changes the face. On SiO₂ the precursor is taken up by reacting (O–H* + MoCl₅ → O–MoCl₄* + HCl), at about 10^2 s⁻¹. On SiO₂ that reaction may have an easier way than the one that is given, so the rate may be too low. Its calculated uptake is at least tenfold faster on hydroxylated Si by r²SCAN+rVV10, rev-vdW-DF2 and HSE06-D3(BJ), but within tenfold on the two by optB88-vdW. It's over 1 s⁻¹ on both by all 4 methods."}}}